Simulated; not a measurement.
{"formula": "VMo3Ga2C2", "space_group": "P3m1", "property": "magnetic moments under pressure", "method": {"name": "r²SCAN, from cells of slightly less and more volume with the shape and atoms relaxed, at 0 K", "program": "dft", "known_error": "In our tests of r²SCAN on three strongly magnetic metals, the net moment's fall with pressure was within 12% of the measured one in two of them, but three times too small in YFe₂, and in 29 crystals whose d ln m/d ln V was 1 or more, another meta-GGA found no magnetic order in half, and typically differed by a factor of two in the rest."}, "caution": "The crystal's structure or ground state is in some doubt; see the notes after the results.", "structure": {"cell": {"a": 3.02, "c": 13.03}, "sites": [["V", "1a", 0, 0, 0], ["Mo", "1a", 0, 0, 0.3196], ["Mo", "1b", "1/3", "2/3", 0.5025], ["Mo", "1b", "1/3", "2/3", 0.8284], ["Ga", "1a", 0, 0, 0.665], ["Ga", "1b", "1/3", "2/3", 0.1574], ["C", "1c", "2/3", "1/3", 0.411], ["C", "1c", "2/3", "1/3", 0.9207]], "relaxed_in": "r²SCAN", "starting_structure": "a calculated one from the Open Quantum Materials Database"}, "values": {"log_moment_slope_with_log_volume": 3.96, "hydrostatic_bulk_modulus_GPa": 194}, "ground_state": {"method": "r²SCAN", "program": "dft", "energy_above_hull_meV_per_atom": 42, "magnetic_order": "ferromagnetic", "kind_of_order_is_decided_in_this_method": false}, "notes_on_the_results": {"notes": ["With 2% less and more volume (steps of 0.02 in ln V), and the shape and atoms relaxed, in the same magnetic order, the pressure changes by +4.09 and −3.67 GPa, which is a bulk modulus of 194 GPa. Each 1% of volume changes a by 0.39% and c by 0.21%.", "The integral of the spin density's size, which is 0.08 μB per atom, changes by −7.69% when squeezed and by +8.16% when stretched, so d ln m/d ln V is 3.96. The net moment changes by −0.021 and +0.030 μB per formula unit.", "The remaining notes are on the crystal's structure and ground state.", "The magnetic order is undecided, since the lowest states are too close to rank with confidence. DFT often gives a metal weak moments that the real one lacks, so this one's may not be real."]}, "run_times": {"this_property": ["r²SCAN relaxation in a fixed cell, 5 runs (8 atoms, 972 k-points, spin-polarised): from 17 s (3 steps) to 79 s (4 steps) on 16 vCPUs, summing to 2.5 min."]}}